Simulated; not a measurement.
{"formula": "Ga2SeS2", "space_group": "I4_1md", "property": "phonon spectrum", "method": {"name": "harmonic phonons by finite displacements in r²SCAN+rVV10", "program": "The DFT code for the forces and phonopy 4.13 for the interpolation, with our own scripts for the force constants and sums", "known_error": "In our tests of r²SCAN on insulators without moments, the highest optical frequency at Γ, without any longitudinal shift, was typically 1.3% from the measured one (91 crystals) and the entropy at 298 K 1.2% (62), with nine in ten within about 6 and 4%, but one soft polar mode was 30% too low."}, "notes": ["The force constants are from frozen waves at 4 distinct wavevectors, on a superlattice that is at least 13 Å across.", "The LO–TO splitting is from Born charges and ε∞ found by perturbation theory with r²SCAN.", "The sums over the modes are given whether or not the crystal survives to each temperature, and leave out anharmonicity and thermal expansion.", "An instability between the calculated wavevectors could be missed, as could a weak one to a uniform strain.", "The Debye temperature is that of a Debye spectrum with the same mean frequency, and can lie far from the usual one, which rests on the sound waves.", "The dispersion's lines are in the reciprocal axes of the conventional cell, and run from Γ up to the wave that doubles the primitive cell. A point with * is interpolated, which is least sure for the lowest branches, and can make a real mode imaginary. At ζ = 0 the longitudinal modes have their shift for that direction.", "Wavevectors q are in the reciprocal axes of the conventional cell.", "The remaining notes are on the crystal's structure and ground state.", "The gap in r²SCAN+rVV10 is typically 20 to 30% too narrow, by our tests."], "values": {"has_imaginary_modes": false, "highest_frequency_cm-1": 402, "optical_frequencies_at_gamma_cm-1": [61, 61, 67, 75, 75, 94, 118, 119, 119, 146, 219, 243, 253, 253, 257, 262, 273, 273, 281, 326, 326, 337, 339, 347, 347, 370, 402], "frequencies_at_zone_boundary_cm-1": {"q = (1/2, 0, 1/2)": [34, 44, 49, 56, 72, 74, 94, 96, 100, 109, 127, 136, 161, 191, 232, 249, 250, 260, 265, 276, 281, 304, 324, 326, 338, 346, 352, 358, 379, 394], "q = (1/2, 1/2, 0)": [38, 38, 59, 59, 83, 83, 98, 98, 109, 109, 136, 136, 165, 165, 230, 230, 257, 257, 269, 269, 304, 304, 332, 332, 345, 345, 351, 351, 383, 383], "q = (0, 0, 1)": [39, 39, 59, 59, 82, 82, 84, 84, 103, 103, 129, 129, 193, 193, 247, 247, 251, 251, 270, 270, 284, 284, 321, 321, 345, 345, 352, 352, 389, 389]}, "dispersion_cm-1": {"(ζ, 0, 0)": {"ζ = 0": [0, 0, 0, 61, 62, 67, 75, 76, 94, 118, 119, 120, 146, 219, 243, 253, 256, 257, 262, 273, 281, 304, 326, 337, 339, 346, 347, 349, 370, 402], "ζ = 1/2*": [40, 46, 50, 54, 76, 79, 87, 95, 99, 109, 126, 135, 154, 194, 231, 248, 252, 264, 266, 271, 283, 307, 324, 326, 341, 346, 353, 357, 372, 395], "ζ = 1": [39, 39, 59, 59, 82, 82, 84, 84, 103, 103, 129, 129, 193, 193, 247, 247, 251, 251, 270, 270, 284, 284, 321, 321, 345, 345, 352, 352, 389, 389]}, "(ζ, ζ, 0)": {"ζ = 0": [0, 0, 0, 61, 62, 67, 75, 76, 94, 118, 119, 120, 146, 219, 243, 253, 256, 257, 262, 273, 281, 304, 326, 337, 339, 346, 347, 349, 370, 402], "ζ = 1/4*": [28, 42, 47, 61, 73, 74, 79, 92, 98, 113, 126, 130, 144, 202, 231, 245, 257, 258, 264, 276, 292, 304, 327, 339, 339, 342, 349, 355, 368, 398], "ζ = 1/2": [38, 38, 59, 59, 83, 83, 98, 98, 109, 109, 136, 136, 165, 165, 230, 230, 257, 257, 269, 269, 304, 304, 332, 332, 345, 345, 351, 351, 383, 383]}, "(0, 0, ζ)": {"ζ = 0": [0, 0, 0, 61, 61, 67, 75, 75, 94, 118, 119, 119, 153, 219, 245, 253, 253, 257, 262, 273, 273, 281, 326, 326, 337, 347, 347, 362, 386, 402], "ζ = 1/2*": [31, 31, 56, 61, 61, 78, 78, 81, 90, 115, 124, 124, 167, 212, 246, 249, 249, 259, 261, 278, 280, 280, 322, 322, 341, 347, 347, 362, 382, 399], "ζ = 1": [39, 39, 59, 59, 82, 82, 84, 84, 103, 103, 129, 129, 193, 193, 247, 247, 251, 251, 270, 270, 284, 284, 321, 321, 345, 345, 352, 352, 389, 389]}}, "density_of_states": {"bin_width_cm-1": 25, "percent_of_modes": [0, 7, 9, 13, 5, 6, 3, 3, 1, 6, 13, 5, 5, 13, 5, 6, 0]}, "mean_frequency_cm-1": 209, "mean_frequency_by_element_cm-1": {"Ga": 182, "Se": 131, "S": 276}, "debye_temperature_of_the_mean_frequency_K": 402, "widest_gap_cm-1": 13, "branch_groups": [{"branches": 14, "range_cm-1": [0, 219], "kinetic_energy_percent": {"Ga": 54, "Se": 29, "S": 17}}, {"branches": 8, "range_cm-1": [227, 308], "kinetic_energy_percent": {"S": 49, "Ga": 28, "Se": 23}}, {"branches": 8, "range_cm-1": [321, 402], "kinetic_energy_percent": {"S": 70, "Ga": 28}}], "zero_point_energy_meV_per_atom": 38.9, "vibrational_free_energy_meV_per_atom": {"50 K": 38, "100 K": 34, "200 K": 16, "298 K": -12, "600 K": -138, "1000 K": -364}, "vibrational_entropy_J_per_K_mol_atoms": {"50 K": 4.4, "100 K": 11.2, "200 K": 22.8, "298 K": 31.4, "600 K": 47.8, "1000 K": 60.3}, "isochoric_heat_capacity_J_per_K_mol_atoms": {"50 K": 6.9, "100 K": 13.1, "200 K": 20.1, "298 K": 22.5, "600 K": 24.3, "1000 K": 24.7}, "isochoric_specific_heat_at_298_K_J_per_g_K": 0.398, "mean_on_site_force_constant_N_per_m": {"Ga": 182, "Se": 120, "S": 162}, "rms_displacement_along_one_axis_at_298_K_Å": {"Ga": 0.109, "Se": 0.144, "S": 0.106}, "rms_displacement_along_one_axis_at_0_K_Å": {"Ga": 0.045, "Se": 0.052, "S": 0.051}, "rms_displacement_by_axis_at_298_K_Å": {"Ga": {"c": 0.111, "perpendicular to c": 0.108}, "Se": {"c": 0.118, "perpendicular to c": 0.155}, "S": {"c": 0.108, "perpendicular to c": 0.105}}}, "structure": {"cell": {"a": 6.854, "c": 10.354}, "sites": [["Ga", "8b", 0, 0.2292, 0], ["Se", "4a", 0, 0, 0.6108], ["S", "8b", 0, 0.252, 0.2198]], "relaxed_in": "r²SCAN+rVV10", "starting_structure": "a calculated one from the Open Quantum Materials Database"}, "ground_state": {"method": "r²SCAN+rVV10", "program": "dft", "energy_above_hull_meV_per_atom": 9, "magnetic_order": "none"}, "notes_on_the_results": {"notes": ["The optical frequencies at Γ are without the shift of the longitudinal modes, which takes none above the highest.", "The zone's boundary is listed only where a wave doubles the cell. The softest mode there has 41% of its kinetic energy on Se, 40% on Ga and 18% on S, and moves the atoms mostly perpendicular to c. Se moves furthest."]}, "run_times": {"this_property": ["r²SCAN+rVV10 single point, 11 runs (10 atoms, 4×4×4 k-mesh): 12 to 19 s each on 4 vCPUs (AMD EPYC), summing to 3.3 min.", "r²SCAN+rVV10 single point, 31 runs (20 atoms, 32 k-points): 11 to 17 s each on 16 vCPUs (AMD EPYC), summing to 6.9 min.", "r²SCAN DFPT permittivity and Born charges with their ground state (10 atoms, 75 k-points, further k-points of its own for the field's response): 14 s on 16 vCPUs (AMD EPYC).", "phonopy, phonon spectrum and thermal properties from given force constants (10 atoms): 3 s on 4 vCPUs (AMD EPYC).", "phonopy, phonon density of states from given force constants (10 atoms): 2 s on 4 vCPUs (AMD EPYC).", "phonopy, phonon dispersion from given force constants (10 atoms): 2 s on 4 vCPUs (AMD EPYC).", "Together these used 2.1 vCPU-hours."]}}